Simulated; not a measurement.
{"formula": "Sc2TiNiIr2Al3", "space_group": "Amm2", "property": "electric field gradients and quadrupole couplings", "method": {"name": "r²SCAN", "program": "our DFT code", "known_error": "These runs use's own PAW data, which differ from the ground state's."}, "notes": ["The gradients are for atoms at rest. Vzz is the tensor's principal value of largest size. A coupling is the size of eQVzz/h, for the isotope's tabulated quadrupole moment Q (Stone, IAEA, INDC(NDS)-0833, 2021). A site's number counts its element's sites in the structure's order.", "Spin–orbit coupling is left out, which can move the gradients at and beside Ir. In our tests it moved some heavy elements' by next to nothing, and Bi's in Bi₂Se₃ by over half."], "caution": "Some of these results are doubtful; see the notes after them.", "structure": {"cell": {"a": 3.185, "b": 12.319, "c": 7.255}, "sites": [["Sc", "4d", 0, 0.2009, 0], ["Ti", "2a", 0, 0, 0.4089], ["Ni", "2a", 0, 0, 0.8008], ["Ir", "4e", 0.5, 0.1569, 0.3065], ["Al", "2b", 0.5, 0, 0.0584], ["Al", "4e", 0.5, 0.1261, 0.6715]], "relaxed_in": "r²SCAN", "starting_structure": "a calculated one from the Open Quantum Materials Database"}, "values": {"sites": {"Sc": {"Vzz_1e21_V_per_m2": 2.5, "asymmetry": 0.7, "isotope": "45Sc", "quadrupole_coupling_size_MHz": 13.3, "highest_NQR_line_MHz": 2.7}, "Ti": {"Vzz_1e21_V_per_m2": 3.81, "asymmetry": 0.26, "isotope": "49Ti", "quadrupole_coupling_size_MHz": 22.7, "highest_NQR_line_MHz": 4.84}, "Ni": {"Vzz_1e21_V_per_m2": 4.17, "asymmetry": 0.13, "isotope": "61Ni", "quadrupole_coupling_size_MHz": 16.3, "highest_NQR_line_MHz": 8.19}, "Ir": {"Vzz_1e21_V_per_m2": 23.4, "asymmetry": 0.77, "Vzz_axis": "along a", "isotope": "191Ir", "quadrupole_coupling_size_MHz": 462, "highest_NQR_line_MHz": 253}, "Al1": {"Vzz_1e21_V_per_m2": 1.42, "asymmetry": 0.56, "isotope": "27Al", "quadrupole_coupling_size_MHz": 5.02, "highest_NQR_line_MHz": 1.43}, "Al2": {"Vzz_1e21_V_per_m2": -1.02, "asymmetry": 0.86, "isotope": "27Al", "quadrupole_coupling_size_MHz": 3.62, "highest_NQR_line_MHz": 0.978}}}, "ground_state": {"method": "r²SCAN", "program": "our DFT code", "energy_above_hull_meV_per_atom": 89, "magnetic_order": "none"}, "notes_on_the_results": {"notes": ["By Löwdin's projections in our DFT code, Ir's d orbitals hold 8.08 electrons, and dxy + dx²−y² − (dxz + dyz)/2 − dz² is +0.07, with z along the axis of Vzz. These counts move charge from anions to cations, so they compare only between sites with like neighbours, and to about 0.03 electron. A positive imbalance makes Vzz more positive, but uneven p orbitals, which aren't counted, often outweigh it.", "The gradient at Ir is less sure than the known error says.", "The gradient at Ni is less sure than the known error says. In our repeats of gradients over 0.3 × 10²¹ V/m² that passed our other checks, our DFT code's and VASP's sizes differed by over a quarter at 17 of 48 sites of Ni, against 4% of the sites of most other elements.", "At Sc, Ti, Ni, Al1 and Al2, a coarser mesh of k-points may change the gradient by up to a quarter, or by 0.04 × 10²¹ V/m² where it is small.", "Where the asymmetry is near 1, Vzz's sign and axis say little."]}, "run_times": {"this_property": ["Our DFT code, r²SCAN single point with electric field gradients (9 atoms, 2,880 k-points): 6.1 min on 4 vCPUs (Intel Xeon).", "Our DFT code, r²SCAN single point with electric field gradients on a coarser k-mesh as a check (9 atoms, 1,344 k-points): 2.7 min on 4 vCPUs (Intel Xeon).", "Our DFT code, r²SCAN single point (9 atoms, 600 k-points): 47 s on 4 vCPUs (AMD EPYC).", "Together these used 38 vCPU-minutes."]}}